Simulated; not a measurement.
{"formula": "Ca4N2S", "space_group": "Cmcm", "property": "phonon spectrum", "method": {"name": "harmonic phonons by finite displacements in r²SCAN", "program": "The DFT code for the forces and phonopy 4.13 for the interpolation, with our own scripts for the force constants and sums", "known_error": "In our tests of r²SCAN on insulators without moments, the highest optical frequency at Γ, without any longitudinal shift, was typically 1.3% from the measured one (91 crystals) and the entropy at 298 K 1.2% (62), with nine in ten within about 6 and 4%, but one soft polar mode was 30% too low."}, "notes": ["The force constants are from frozen waves at 6 distinct wavevectors, on a superlattice that is at least 7 Å across.", "The LO–TO splitting is from Born charges and ε∞ found by perturbation theory with r²SCAN.", "The optical frequencies at Γ are without the shift of the longitudinal modes.", "On a superlattice under 10 Å across the displacements may be off by 5% or more, since it has few of the long waves on which they rest.", "The sums over the modes are given whether or not the crystal survives to each temperature, and leave out anharmonicity and thermal expansion.", "An instability between the calculated wavevectors could be missed, as could a weak one to a uniform strain.", "The Debye temperature is that of a Debye spectrum with the same mean frequency, and can lie far from the usual one, which rests on the sound waves.", "The dispersion's lines are in the reciprocal axes of the conventional cell, and run from Γ up to the wave that doubles the primitive cell. A point with * is interpolated, which is least sure for the lowest branches, and can make a real mode imaginary. At ζ = 0 the longitudinal modes have their shift for that direction. On a superlattice under 10 Å across, a low mode with * can be off by half or more, as one was in our test of HfVGe.", "Wavevectors q are in the reciprocal axes of the conventional cell. After ≡ comes the shortest equivalent one.", "The remaining notes are on the crystal's structure and ground state.", "The gap in r²SCAN is typically 20 to 30% too narrow, by our tests."], "structure": {"cell": {"a": 3.667, "b": 12.106, "c": 11.931}, "sites": [["Ca", "4a", 0, 0, 0], ["Ca", "4c", 0, 0.4439, 0.25], ["Ca", "8f", 0, 0.2642, 0.604], ["N", "8f", 0, 0.3639, 0.069], ["S", "4c", 0, 0.1111, 0.25]], "relaxed_in": "r²SCAN", "starting_structure": "a calculated one from the Alexandria database"}, "values": {"has_imaginary_modes": false, "highest_frequency_cm-1": 538, "optical_frequencies_at_gamma_cm-1": [73, 74, 109, 115, 116, 128, 147, 148, 150, 161, 165, 182, 192, 193, 195, 205, 211, 231, 231, 254, 254, 257, 258, 265, 265, 265, 276, 282, 282, 300, 302, 329, 345, 382, 398, 398, 448, 466, 522], "highest_longitudinal_frequency_at_gamma_cm-1": 538, "frequencies_at_zone_boundary_cm-1": {"q = (0, 0, 1/2)": [45, 45, 53, 53, 89, 89, 113, 113, 132, 132, 138, 138, 179, 179, 188, 188, 198, 198, 208, 208, 245, 245, 254, 254, 257, 257, 265, 265, 265, 265, 282, 282, 298, 298, 336, 336, 392, 392, 458, 458, 522, 522], "q = (1, 0, 1/2) ≡ (0, 1, 1/2)": [81, 81, 90, 90, 98, 98, 126, 126, 135, 135, 136, 136, 173, 173, 177, 177, 185, 185, 200, 200, 211, 211, 246, 246, 262, 262, 265, 265, 270, 270, 277, 277, 320, 320, 325, 325, 431, 431, 439, 439, 508, 508], "q = (1, 0, 0) ≡ (0, 1, 0)": [84, 93, 94, 94, 95, 96, 109, 126, 129, 139, 140, 142, 142, 177, 177, 179, 188, 189, 192, 200, 226, 231, 243, 254, 254, 258, 265, 265, 269, 270, 270, 291, 306, 306, 320, 368, 382, 433, 455, 459, 486, 519], "q = (1/2, 1/2, 0)": [125, 129, 136, 139, 149, 150, 158, 161, 161, 164, 164, 177, 186, 198, 199, 199, 200, 203, 216, 216, 223, 228, 264, 271, 274, 275, 280, 292, 293, 297, 310, 321, 343, 345, 354, 361, 380, 403, 417, 436, 440, 456], "q = (1/2, 1/2, 1/2)": [130, 130, 138, 138, 148, 148, 157, 157, 167, 167, 180, 180, 181, 181, 188, 188, 208, 208, 212, 212, 226, 226, 269, 269, 277, 277, 286, 286, 294, 294, 316, 316, 348, 348, 352, 352, 390, 390, 429, 429, 448, 448]}, "dispersion_cm-1": {"(ζ, 0, 0)": {"ζ = 0": [0, 0, 0, 73, 74, 109, 116, 128, 136, 147, 148, 150, 161, 165, 182, 192, 193, 195, 205, 211, 231, 231, 254, 254, 258, 265, 265, 265, 276, 282, 282, 300, 302, 329, 345, 382, 398, 398, 448, 462, 466, 522], "ζ = 1/2*": [125, 129, 143, 145, 148, 149, 157, 158, 161, 162, 162, 176, 185, 187, 189, 201, 207, 214, 219, 220, 221, 223, 271, 272, 273, 274, 280, 283, 285, 305, 316, 319, 345, 349, 350, 357, 377, 399, 419, 436, 447, 452], "ζ = 1": [84, 93, 94, 94, 95, 96, 109, 126, 129, 139, 140, 142, 142, 177, 177, 179, 188, 189, 192, 200, 226, 231, 243, 254, 254, 258, 265, 265, 269, 270, 270, 291, 306, 306, 320, 368, 382, 433, 455, 459, 486, 519]}, "(0, ζ, 0)": {"ζ = 0": [0, 0, 0, 73, 74, 109, 115, 116, 128, 147, 150, 155, 161, 166, 182, 192, 193, 195, 211, 224, 231, 231, 254, 254, 257, 258, 265, 265, 267, 276, 282, 282, 302, 321, 329, 382, 398, 398, 448, 465, 466, 538], "ζ = 1/2*": [52, 53, 83, 92, 97, 97, 105, 113, 120, 132, 144, 151, 155, 180, 183, 186, 189, 190, 197, 217, 236, 240, 241, 247, 254, 256, 261, 268, 268, 272, 290, 295, 300, 312, 317, 372, 386, 421, 454, 459, 479, 528], "ζ = 1": [84, 93, 94, 94, 95, 96, 109, 126, 129, 139, 140, 142, 142, 177, 177, 179, 188, 189, 192, 200, 226, 231, 243, 254, 254, 258, 265, 265, 269, 270, 270, 291, 306, 306, 320, 368, 382, 433, 455, 459, 486, 519]}, "(0, 0, ζ)": {"ζ = 0": [0, 0, 0, 73, 80, 109, 115, 116, 128, 147, 148, 161, 165, 165, 182, 192, 193, 205, 208, 211, 231, 233, 254, 254, 257, 258, 265, 265, 265, 276, 282, 282, 300, 302, 329, 345, 382, 398, 448, 466, 520, 522], "ζ = 1/4*": [23, 27, 46, 64, 72, 112, 114, 121, 128, 131, 142, 149, 170, 182, 184, 191, 192, 200, 205, 220, 228, 242, 254, 254, 257, 258, 264, 265, 265, 275, 279, 284, 298, 301, 330, 342, 386, 397, 451, 464, 521, 522], "ζ = 1/2": [45, 45, 53, 53, 89, 89, 113, 113, 132, 132, 138, 138, 179, 179, 188, 188, 198, 198, 208, 208, 245, 245, 254, 254, 257, 257, 265, 265, 265, 265, 282, 282, 298, 298, 336, 336, 392, 392, 458, 458, 522, 522]}}, "density_of_states": {"bin_width_cm-1": 40, "percent_of_modes": [0, 2, 7, 16, 16, 11, 15, 12, 7, 4, 4, 5, 1, 0]}, "mean_frequency_cm-1": 246, "mean_frequency_by_element_cm-1": {"Ca": 206, "N": 346, "S": 207}, "debye_temperature_of_the_mean_frequency_K": 473, "widest_gap_cm-1": 0, "zero_point_energy_meV_per_atom": 45.8, "vibrational_free_energy_meV_per_atom": {"50 K": 46, "100 K": 44, "200 K": 32, "298 K": 11, "600 K": -94, "1000 K": -292}, "vibrational_entropy_J_per_K_mol_atoms": {"50 K": 1.2, "100 K": 5.9, "200 K": 16.5, "298 K": 24.7, "600 K": 40.9, "1000 K": 53.4}, "isochoric_heat_capacity_J_per_K_mol_atoms": {"50 K": 3.4, "100 K": 10.9, "200 K": 19.0, "298 K": 21.9, "600 K": 24.1, "1000 K": 24.6}, "isochoric_specific_heat_at_298_K_J_per_g_K": 0.695, "mean_on_site_force_constant_N_per_m": {"Ca": 115, "N": 107, "S": 92}, "rms_displacement_along_one_axis_at_298_K_Å": {"Ca": 0.088, "N": 0.093, "S": 0.095}, "rms_displacement_along_one_axis_at_0_K_Å": {"Ca": 0.049, "N": 0.063, "S": 0.054}, "rms_displacement_by_axis_at_298_K_Å": {"Ca": {"a": 0.089, "b": 0.087, "c": 0.087}, "N": {"a": 0.096, "b": 0.09, "c": 0.092}, "S": {"a": 0.081, "b": 0.093, "c": 0.109}}}, "ground_state": {"method": "r²SCAN", "program": "dft", "energy_above_hull_meV_per_atom": 17, "magnetic_order": "none"}, "notes_on_the_results": {"notes": ["The zone's boundary is listed only where a wave doubles the cell. The softest mode there has 73% of its kinetic energy on Ca, 15% on N and 12% on S, and moves the atoms mostly along a.", "The spectrum has no gap wider than 6 cm⁻¹."]}, "run_times": {"this_property": ["r²SCAN single point (14 atoms, 96 k-points): 16 s on 4 vCPUs (AMD EPYC).", "r²SCAN single point, 62 runs: from 7 s (14 atoms, 96 k-points) to 24 s (28 atoms, 48 k-points) on 16 vCPUs (AMD EPYC), summing to 17 min.", "r²SCAN DFPT permittivity and Born charges with their ground state (14 atoms, 80 k-points, further k-points of its own for the field's response): 35 s on 16 vCPUs (AMD EPYC).", "phonopy, phonon spectrum and thermal properties from given force constants (14 atoms): 3 s on 4 vCPUs (AMD EPYC).", "phonopy, phonon density of states from given force constants (14 atoms): 2 s on 4 vCPUs (AMD EPYC).", "phonopy, phonon dispersion from given force constants (14 atoms): 1 s on 4 vCPUs (AMD EPYC).", "Together these used 4.6 vCPU-hours."]}}